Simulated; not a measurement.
{"step": "Ta(N(CH3)2)4(NH3)* → Ta(N(CH3)2)4* + NH3*", "face": "ε-TaN(10-11)", "about": "Part of a network of reactions for the thermal atomic layer deposition of TaN on itself. The slab was cut from the crystal at rev-vdW-DF2's lattice (a = 5.210, c = 2.913 Å), and is 9.2 Å thick, with its lowest 58% of atoms held and N outermost. In rev-vdW-DF2 it had the lowest surface energy of 12 endings with the film's own formula, of 4 low-index faces that aren't polar, each in its smallest cell. In rev-vdW-DF2's tests of this slab with Cl, CO and an adatom, a finer k-mesh than the energies' moved an energy of adsorption by up to 0.02 eV (0.7%), a wider cell (where the site was the same) by 0.006 eV (0.3%), and more held layers by 0.03 eV (1.1%), where the percentages are of those energies' mean size. Vibrations are taken on a rigid slab, so by the reduced mass the stretch of a bond to one of its N, other than H's, can be a quarter or more too low. The film is taken to be this form of the crystal, though it may grow in another, or be amorphous.", "method": "Plane-wave PAW DFT in our DFT code. rev-vdW-DF2 made the structures and vibrations, from starts that learned potentials proposed, and r²SCAN+rVV10, optB88-vdW and RPBE are single points on those structures. optB88-vdW is close kin to rev-vdW-DF2, so their agreement shows little, and RPBE has no dispersion, so it binds large fragments too weakly. A star marks what is adsorbed. Each fragment is alone in its cell on a clean face, where a film that grows is crowded and rough. Energies are electronic, with no zero-point energy unless they say so. The slab is Ta84N84, with its lowest 98 atoms held, in a cell of 1.96 nm² by 27.5 Å, with a dipole correction. Its k-mesh is 2×2 shifted for structures and 2×2 shifted for energies, which are extrapolated from a Gaussian smearing of 0.2 eV. Each energy had a search for lower electronic states. rev-vdW-DF2's also tested for a magnet, and the other methods have spin only where it found one. Wavenumbers are with the slab held still, so by the reduced mass the stretch of a bond to one of its atoms is too low, by up to about half where that atom is much the lighter. Reactants and products are each at their lowest found, and apart, from runs that aren't among those timed here. Atoms count as bonded within 1.22 times the sum of their covalent radii plus 0.1 Å, and hollows of different stacking aren't told apart.", "search": "The learned potential PET-MAD began 18 scans and 40 guesses with the bonds half made, and refined the lowest, which it also tried at 24 other places. Another learned potential climbed from 32 copies of the lowest tops. DFT tried 4 of the lowest paths, and a lower one may exist. Moves between sites and conformers are taken to be faster than the step. One calculator jumped between all these structures, which is the likely cause of any warning on its trajectory's energy.", "known_errors": ["Against 15 barriers of small molecules on Ru, Rh, Ir and NiAl, derived from measurements (three are those of functionals that match molecular beams, one of them RPBE), the mean absolute error was 0.41 eV (46% of the mean size) in rev-vdW-DF2, 0.50 (55%) in r²SCAN+rVV10, 0.35 (39%) in optB88-vdW and 0.16 (18%) in RPBE. On average rev-vdW-DF2 put the 7 from the gas 0.56 eV (77%) too low, the 5 splittings on the surface 0.29 eV (31%) too low and the 3 recombinations 0.28 eV (22%) too high. In rev-vdW-DF2, 29 differences between them of over 0.2 eV (0.87 on average) were 58% off, and 86% had the right sign. So rev-vdW-DF2 missed our pass mark (0.2 eV and 25%, with differences under 50% off and 85% right in sign). RPBE met it. Trends between faces are barely tested. No measured case had a halogen, a precursor or a large ligand, or was on Mo or a silicide.", "In all 26 whole reactions that were checked against tabulated enthalpies (of metal halides, carbonyls and RuO₄), all four methods put the way from the gaseous precursor to the film too far uphill, by a mean 1.6 to 1.9 eV a molecule (47% to 57% of the mean size). Their spread doesn't show this error, and how it's shared among the steps is unknown.", "A random 162 steps were searched again on PET-MAD alone, about three times as hard and from another seed. In rev-vdW-DF2 its top was over 0.1 eV lower (about 14% of a typical barrier) in 24, and that much higher in 11. Only 10 of the lower ones were converged saddles that lead to the products, and those were at most 0.5 eV lower.", "As a test of the program alone, VASP made r²SCAN+rVV10 single points on the same structures for 1099 steps of smaller fragments without spin. Its barriers differed from our DFT code's by a mean 0.004 eV (0.6% of their mean size), and by at most 0.03."], "outcome": "The top is a saddle that was converged on DFT's forces, with a negative curvature along its mode. DFT relaxations from its two sides gave the structures before and after it. Those could stop at 0.05 eV/Å, so either may be a shelf and no true minimum.", "top_above_the_reactants_eV": {"rev-vdW-DF2": 0.48, "r²SCAN+rVV10": 0.43, "optB88-vdW": 0.47, "RPBE": 0.4, "range": "0.08 eV, 18% of their mean size (0.05 eV without RPBE)"}, "reaction_energy_eV": {"rev-vdW-DF2": -1.69, "r²SCAN+rVV10": -1.79, "optB88-vdW": -1.75, "RPBE": -1.95, "range": "0.26 eV, 14% of their mean size (0.10 eV without RPBE)", "signs": "agree"}, "rates": {"about": "By transition-state theory, at kT/h over the highest in free energy of the top and the two sides, with no tunnelling, diffusion or count of equivalent paths. Where two fragments meet, a constant is per site, and is to be multiplied by both coverages. The adsorbate's atoms vibrate harmonically on a rigid slab, with imaginary modes and those under 50 cm⁻¹ raised to that, which understates the entropy of what is loosely bound.", "°C": [200, 300, 400], "forward": {"rev-vdW-DF2_zero_point_change_to_the_top_eV": -0.06, "rev-vdW-DF2_prefactor_over_the_top_at_300_°C_per_s": "1.6e+13", "log10_rate_constant_per_s": {"rev-vdW-DF2": [8.7, 9.6, 10.1], "r²SCAN+rVV10": [9.2, 10.0, 10.5], "optB88-vdW": [8.8, 9.7, 10.2], "RPBE": [9.5, 10.2, 10.7], "range": [0.8, 0.6, 0.6], "range_without_RPBE": [0.5, 0.4, 0.4]}}, "backward": {"rev-vdW-DF2_zero_point_change_to_the_top_eV": -0.13, "rev-vdW-DF2_prefactor_over_the_top_at_300_°C_per_s": "3.1e+12", "log10_rate_constant_per_s": {"rev-vdW-DF2": [-9.2, -5.4, -2.7], "r²SCAN+rVV10": [-9.8, -5.9, -3.1], "optB88-vdW": [-9.8, -5.9, -3.1], "RPBE": [-11.3, -7.1, -4.1], "range": [2.1, 1.7, 1.4], "range_without_RPBE": [0.6, 0.5, 0.4]}}}, "in_rev-vdW-DF2": {"apart": {"Ta(N(CH3)2)4(NH3)*": "Ta to 1 N and 2 Ta; N to 1 Ta (×2); C to 1 Ta; H to 1 Ta", "Ta(N(CH3)2)4*": "Ta to 1 N and 4 Ta; N to 1 Ta (×2)", "NH3*": "N to 1 Ta"}, "along_the_path": {"before": {"eV_against_the_top_on_the_structures_mesh": -0.01, "parting_Ta1–N38_Å": 2.49, "bonded": "Ta to 1 N and 2 Ta; C to 1 Ta; H to 1 Ta; N to 1 Ta (×2)"}, "top": {"eV_against_the_top_on_the_structures_mesh": 0.0, "parting_Ta1–N38_Å": 2.72, "bonded": "Ta to 1 N and 2 Ta; C to 1 Ta; H to 1 Ta; N to 1 Ta (×2)"}, "after": {"eV_against_the_top_on_the_structures_mesh": -0.39, "parting_Ta1–N38_Å": 4.76, "bonded": "Ta to 1 N and 2 Ta; C to 1 Ta; H to 1 Ta; N to 1 Ta (×2)"}}, "at_the_top": {"bonds_to_the_slab_Å": {"Ta1–N(s)": [2.01], "Ta1–Ta(s)": [3.1, 3.35], "C2–Ta(s)": [2.67], "H3–Ta(s)": [2.06], "N6–Ta(s)": [2.32], "N15–Ta(s)": [2.24]}, "own_bonds_Å": {"C2–H3": 1.18, "Ta1–N6": 2.27, "C2–N6": 1.46, "N6–C7": 1.47, "Ta1–N15": 2.24, "C11–N15": 1.48, "N15–C16": 1.48, "Ta1–N24": 2.02, "C20–N24": 1.45, "N24–C25": 1.45, "Ta1–N33": 2.02, "C29–N33": 1.45, "N33–C34": 1.46, "Ta1–N38": 2.72}, "bader_charge_e": 0.14, "bader_charges_e": {"Ta1": 2.38, "C2": 0.18, "N6": -1.15, "C7": 0.29, "C11": 0.29, "N15": -1.18, "C16": 0.27, "C20": 0.35, "N24": -1.14, "C25": 0.32, "C29": 0.34, "N33": -1.12, "C34": 0.33, "N38": -1.01}, "work_function_eV": {"clean": 4.27, "with_it": 2.84}, "d_band_centre_of_the_bonded_atoms_when_clean_eV": 0.84, "largest_move_of_a_slab_atom_Å": 0.2, "wavenumbers_cm-1": "94i 51 62 70 81 82 101 125 133 140 144 160 168 175 189 200 214 220 222 233 242 253 255 272 278 288 297 299 312 316 324 330 331 344 374 386 421 427 437 452 476 497 524 532 574 893 894 930 940 996 1006 1029 1038 1041 1052 1057 1065 1079 1093 1104 1108 1119 1120 1121 1125 1134 1189 1197 1224 1226 1297 1369 1374 1377 1382 1384 1396 1397 1402 1410 1410 1418 1420 1425 1430 1432 1437 1442 1451 1458 1461 1465 1470 1579 1609 1610 1969 2808 2833 2837 2846 2853 2853 2885 2887 2889 2901 2905 2905 2912 2950 2952 2960 2977 2987 2992 3003 3010 3022 3062 3347 3460 3469", "structure_Å": "Ta1 0.00 0.00 2.10; C2 1.45 2.62 1.62; H3 2.26 3.23 1.01; H4 1.62 3.00 2.64; H5 0.39 2.80 1.35; N6 1.81 1.21 1.44; C7 3.15 1.01 2.02; H8 3.11 0.84 3.11; H9 3.81 1.86 1.82; H10 3.61 0.08 1.61; C11 -2.71 -1.78 2.07; H12 -3.23 -2.61 1.57; H13 -2.84 -1.91 3.15; H14 -3.17 -0.82 1.77; N15 -1.27 -1.80 1.70; C16 -0.76 -3.11 2.18; H17 -0.80 -3.16 3.29; H18 -1.40 -3.92 1.80; H19 0.27 -3.28 1.85; C20 -2.26 0.40 4.24; H21 -3.36 0.37 4.13; H22 -2.06 1.12 5.06; H23 -1.94 -0.60 4.57; N24 -1.62 0.80 3.01; C25 -2.09 2.11 2.61; H26 -1.88 2.89 3.37; H27 -3.19 2.11 2.46; H28 -1.66 2.43 1.65; C29 2.42 -1.98 2.66; H30 2.26 -3.07 2.77; H31 3.31 -1.73 3.27; H32 2.65 -1.80 1.61; N33 1.26 -1.23 3.09; C34 0.97 -1.54 4.48; H35 1.75 -1.14 5.16; H36 0.93 -2.64 4.64; H37 -0.01 -1.15 4.80; N38 0.77 1.44 4.28; H39 0.32 2.35 4.25; H40 0.39 0.96 5.11; H41 1.76 1.59 4.46; Ta(s) 1.55 0.66 -0.80; Ta(s) -0.82 -1.52 -0.47; N(s) -0.34 0.43 0.17; Ta(s) 1.29 4.14 -0.56"}}, "notes": ["Whatever has over nine atoms other than H is in a wider cell than the rest. Each energy is taken against its own cell's clean slab."], "run_times": ["a search for a fragment's poses with the learned potential PET-MAD (209 atoms): 3,373 s on 16 vCPUs (Intel Xeon).", "a search for a step's saddles with the learned potential PET-MAD (209 atoms): 2,793 s on 16 vCPUs (AMD EPYC).", "rev-vdW-DF2 search for a saddle and its ends in our DFT code, with the learned potential PET-MAD choosing the steps, 2 runs (209 atoms): 2,920 to 8,253 s each on 16 vCPUs (AMD EPYC, Intel Xeon).", "rev-vdW-DF2 relaxation of a slab in our DFT code (168 atoms): 202 s on 16 vCPUs (Intel Xeon).", "a run of our DFT code that needed more memory, 2 runs (168 to 209 atoms): 290 to 312 s each on 16 vCPUs (AMD EPYC).", "rev-vdW-DF2 single point on a slab in our DFT code, with a search for lower electronic states, 2 runs (168 to 209 atoms): 718 to 890 s each on 32 vCPUs (AMD EPYC).", "r²SCAN+rVV10 single point on a slab in our DFT code, with a search for lower electronic states, 2 runs (168 to 209 atoms): 645 to 1,000 s each on 16 vCPUs (AMD EPYC, Intel Xeon).", "optB88-vdW single point on a slab in our DFT code, with a search for lower electronic states, 2 runs (168 to 209 atoms): 255 to 496 s each on 16 vCPUs (AMD EPYC, Intel Xeon).", "RPBE single point on a slab in our DFT code, with a search for lower electronic states, 2 runs (168 to 209 atoms): 167 to 431 s each on 16 vCPUs (AMD EPYC, Intel Xeon).", "rev-vdW-DF2 single point on a slab in our DFT code, with a search for lower electronic states (168 atoms): 192 s on 16 vCPUs (AMD EPYC).", "searches for saddles and their ends with a learned potential, and not DFT (209 atoms): 45 s on one shared H100.", "rev-vdW-DF2 force constants of an adsorbate by finite differences in our DFT code, 7 runs (209 atoms): 2,954 to 9,602 s each on 16 vCPUs (AMD EPYC, Intel Xeon)."]}